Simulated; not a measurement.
{"formula": "H3PO4", "space_group": "P2_1/c", "property": "relaxed structure and ground state", "method": {"name": "B3LYP", "program": "dft", "in_general": "The crystal is relaxed with density functional theory in a plane-wave PAW code, using B3LYP, a hybrid functional that was fitted to molecules, with a fifth of exact exchange, with spin. DFT starts from a learned potential's guess (PET-MAD or PET-OMat) where that lies near the starting structure, and from the starting structure too where the guess goes far. A few collinear magnetic orders are tried wherever a moment survives, and the relaxation keeps the starting symmetry unless such an order lowers it. All this is at 0 K, for perfectly ordered crystals, without zero-point energy, spin–orbit coupling, a Hubbard U or long-range dispersion forces. Here r²SCAN relaxes each crystal first and searches its magnetic orders. B3LYP then relaxes it again on a coarser k-mesh, and its energy is corrected to the usual mesh by the change that r²SCAN shows between the two. In HSE06, where we tested it, that leaves an error of about 2 meV per atom in an insulator, and up to 20 in a metal. Where both functionals give a crystal no moments and a gap of over 0.15 eV, and r²SCAN shows that the coarser mesh displaces its structure, that is corrected in the same way."}, "values": {"volume_Å3_per_atom": 11.63, "density_g_per_cm3": 1.75, "formation_energy_eV_per_atom": -1.573, "band_gap_eV": 7.96, "least_direct_gap_eV": 7.96, "magnetic_order": "none"}, "structure": {"cell": {"a": 6.004, "b": 4.855, "c": 12.862, "beta": 96.77}, "sites": [["H", "4e", 0.0106, 0.1114, 0.3189], ["H", "4e", 0.2214, 0.0763, 0.9252], ["H", "4e", 0.3854, 0.0047, 0.6719], ["P", "4e", 0.2877, 0.6928, 0.8485], ["O", "4e", 0.162, 0.0865, 0.3602], ["O", "4e", 0.2292, 0.6789, 0.2427], ["O", "4e", 0.2266, 0.6211, 0.4398], ["O", "4e", 0.4596, 0.1273, 0.6244]], "relaxed_in": "B3LYP", "starting_structure": "a calculated one from the Materials Project", "before_relaxation": {"space_group": "P2_1/c", "cell": {"a": 5.748, "b": 4.732, "c": 11.495, "beta": 95.8}, "sites": [["H", "4e", 0.0158, 0.1349, 0.3232], ["H", "4e", 0.2243, 0.0757, 0.9522], ["H", "4e", 0.3652, 0.0075, 0.6711], ["P", "4e", 0.2914, 0.6886, 0.8609], ["O", "4e", 0.1715, 0.1027, 0.3732], ["O", "4e", 0.2171, 0.6781, 0.2443], ["O", "4e", 0.2274, 0.6299, 0.4655], ["O", "4e", 0.4427, 0.1413, 0.618]]}}, "notes_on_the_results": {"notes": ["Relaxed H₃PO₄: space group P2_1/c, 32 atoms in the primitive cell, 11.63 Å³ per atom, 1.75 g/cm³", "Neighbours: H1 and H3 have 1 O at 1.00 Å, and face 1 O at 1.59 to 1.64 Å (O–H···O 172 to 175°). H2 has 1 O at 0.98 Å, and faces 1 O at 1.85 Å (O–H···O 163°). P has 4 O at 1.50 to 1.57 Å. O1, O3 and O4 have 1 H at 0.98 to 1.00 Å and 1 P at 1.55 to 1.57 Å. O2 has 1 P at 1.50 Å.", "The strongest bonds, judged by their lengths, form separate H₃PO₄ groups, and the shortest contact between those is H–O at 1.59 Å. Between atoms other than H it is O–O at 2.60 Å.", "Formation energy: −1.573 eV per atom, from H₂ molecules, black P (space group Cmce; measured enthalpies usually start from red P or else from white P, which lies higher) and O₂ molecules.", "Magnetism: no moments.", "r²SCAN had relaxed the crystal to 10.00 Å³ per atom.", "Band gap (B3LYP): 7.96 eV, direct, at Γ. On this structure r²SCAN's gap is 6.58 eV, and direct."]}, "run_times": {"this_calculation": ["The learned potential PET-MAD, first guess at the structure, which DFT may not use (32 atoms): 15 s on 4 vCPUs (Intel Xeon).", "r²SCAN single point, 2 runs (32 atoms): 7 s (32 k-points, spin-polarised) and 10 s (120 k-points) on 16 vCPUs.", "r²SCAN single point (32 atoms, 8 k-points): 10 s on 4 vCPUs (Intel Xeon).", "r²SCAN relaxation, 2 runs (32 atoms): 9 s (120 k-points, 2 steps) and 10 s (32 k-points, 10 steps) on 16 vCPUs.", "B3LYP relaxation, 2 runs (32 atoms): 21 s (8 k-points, 2 steps) and 3.8 min (12 k-points, 13 steps) on 16 vCPUs (Intel Xeon).", "r²SCAN single point with band energies (32 atoms, 24 k-points, bands at 70 k-points): 10 s on 16 vCPUs (AMD EPYC).", "r²SCAN single point with band energies (32 atoms, 24 k-points, bands at 5 k-points): 27 s on 4 vCPUs (Intel Xeon).", "B3LYP single point with band energies (32 atoms, 18 k-points, bands at 1 k-point): 15 s on 16 vCPUs (AMD EPYC).", "Together these used 86 vCPU-minutes."]}}